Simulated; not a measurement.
{"material": "amorphous Ge₅₀Ta₅₀ oxide", "nominal_atomic_percent": {"Ge": 15.38, "O": 69.23, "Ta": 15.38}, "how_its_cells_were_made": "The learned potential PET-MAD-S 1.6 cooled 6 melts of about 104 atoms (starting temperature 3900 to 4300 K) at 85 to 94 K/ps, with its pressure corrected to DFT's, to 45% of their starting temperature, and then to 300 K in a few ps. VASP, in r²SCAN+rVV10 without spin, then relaxed each glass's atoms and volume at 0 K. Springs kept the hot anions from pairing. So fast a quench leaves more disorder than a real glass has, and the composition may really crystallise or unmix.", "cell": "Number 1 of 6. One cell's values scatter about the glass's.", "atoms_in_the_cell": {"Ge": 16, "O": 72, "Ta": 16}, "structure": {"method": "A learned potential's quench, last relaxed in r²SCAN+rVV10 by our DFT code.", "cubic_cell_side_angstrom": 11.516, "positions_angstrom": {"Ge": [[6.7, 6.88, 8.48], [1.92, 7.51, 11.5], [5.77, 9.44, 7.09], [5.77, 2.36, 10.6], [8.38, 1.5, 4.62], [0.22, 9.16, 4.7], [6.52, 4.68, 2.18], [1.43, 0.19, 5.48], [9.37, 10.38, 8.39], [5.59, 2.09, 3.01], [8.56, 0.96, 9.73], [7.12, 9.08, 1.87], [3.16, 9.19, 5.58], [11.35, 6.86, 2.39], [10.78, 9.77, 1.76], [7.24, 6.68, 11.48]], "O": [[7.33, 4.47, 3.73], [10.35, 8.08, 1.58], [6.55, 9.33, 5.51], [8.03, 10.77, 9.45], [11.23, 3.35, 7.81], [0.46, 9.72, 3.04], [7.35, 6.53, 6.95], [5.15, 6.0, 8.65], [3.78, 8.54, 4.11], [6.42, 6.73, 4.6], [0.96, 2.71, 10.36], [2.63, 3.18, 1.33], [5.94, 4.09, 10.7], [8.54, 3.95, 6.63], [0.2, 7.23, 4.07], [6.02, 3.09, 1.6], [1.46, 0.7, 3.82], [7.79, 8.24, 0.47], [2.28, 3.23, 4.6], [10.14, 8.54, 5.33], [2.08, 0.74, 1.3], [2.99, 10.94, 5.72], [3.88, 5.78, 4.8], [4.39, 2.2, 6.39], [6.41, 8.61, 8.48], [4.05, 1.28, 2.95], [7.0, 10.73, 1.33], [2.65, 4.24, 7.0], [1.32, 6.77, 1.47], [9.41, 2.78, 3.93], [9.19, 6.02, 5.0], [5.67, 8.29, 2.34], [0.77, 7.86, 10.26], [2.96, 6.34, 10.8], [7.71, 5.43, 1.11], [9.61, 11.02, 2.06], [4.18, 8.73, 6.91], [7.74, 1.73, 8.18], [7.14, 1.26, 3.15], [9.41, 2.78, 9.6], [5.34, 2.08, 8.93], [10.48, 5.36, 2.59], [2.69, 9.08, 0.33], [3.4, 3.73, 10.25], [5.5, 6.62, 11.32], [0.37, 2.73, 2.57], [0.06, 4.8, 5.54], [8.92, 2.38, 1.52], [2.26, 0.37, 10.27], [5.83, 4.46, 6.28], [5.62, 11.16, 7.38], [10.56, 3.93, 0.4], [1.55, 8.58, 5.68], [9.49, 0.49, 11.21], [4.46, 1.56, 11.42], [6.98, 1.75, 5.67], [9.68, 1.51, 5.99], [0.74, 6.94, 7.34], [10.0, 0.55, 8.5], [4.97, 3.39, 4.01], [10.46, 9.07, 8.75], [8.68, 11.26, 4.48], [0.03, 10.71, 5.59], [0.09, 10.33, 0.3], [8.6, 9.99, 6.91], [11.03, 5.54, 9.65], [7.24, 1.45, 10.98], [8.18, 8.88, 3.27], [5.06, 5.65, 2.33], [7.8, 6.49, 9.81], [1.24, 1.59, 6.48], [9.82, 6.68, 7.47]], "Ta": [[5.87, 1.47, 7.22], [8.39, 9.57, 5.07], [10.94, 3.74, 10.16], [1.88, 10.81, 0.17], [4.51, 5.36, 10.29], [10.75, 6.52, 5.83], [7.47, 5.24, 5.53], [9.42, 2.53, 7.46], [8.35, 0.62, 1.16], [2.68, 2.27, 11.2], [4.14, 4.06, 5.56], [11.18, 7.27, 8.76], [2.29, 2.14, 2.98], [4.92, 7.05, 3.64], [10.25, 3.49, 2.36], [1.12, 3.47, 6.4]]}}, "density": {"method": "The volume that VASP's r²SCAN+rVV10 gave after the learned potential's quench.", "known_error": "It was 4% from the measured density (root mean square) in 45 oxide glasses and dense films.", "g_per_cm3": 5.66}, "thermal_conductivity": {"method": "Calculated by the harmonic theory of Allen and Feldman, in r²SCAN+rVV10 without spin, by our plane-wave PAW DFT code. That relaxed the cell's atoms again at its volume, to 0.003 eV/Å, and found its force constants by perturbation theory, at 500 eV and Γ. They were interpolated to 4×4×4 wavevectors, with the long-ranged forces of the Born charges. A mode's diffusivity sums its couplings to the others by the heat flux, and we gave that sum's delta function a Gaussian's standard deviation of 1.1 meV, which is four spacings of the lower half of the modes. The modes have Bose–Einstein statistics, and the structure is frozen at every temperature. Anharmonicity, the long free paths of sound waves, any electrons' heat and a film's interfaces are left out.", "known_error": "It usually reads low, and it failed its check on films. For about 55 bulk oxide glasses at room temperature, it gave a median 0.8 of the measured value, and 0.65 to 1.1 for eight in ten. About a quarter of those were measured as diffusivities, which we multiplied by our own heat capacities. For 19 oxide and nitride films the median was 0.8 too, but that range was 0.5 to 1.6, and it predicted the changes between one laboratory's films no better than assuming none. In–Zn and In–Ga–Zn oxides read 0.45 to 0.75, and no oxide of Hf or Zr could be checked. Other temperatures are nearly unchecked, and the cold values can be much lower still, as Si₃N₄'s was at 100 K.", "at_300_k_w_per_m_k": 0.598, "along_x_y_and_z_at_300_k_w_per_m_k": [0.545, 0.667, 0.582], "by_temperature_w_per_m_k": {"100 K": 0.346, "150 K": 0.449, "200 K": 0.516, "250 K": 0.563, "300 K": 0.598, "400 K": 0.645, "500 K": 0.673, "600 K": 0.691}}, "dielectric_response": {"method": "Perturbation theory in r²SCAN+rVV10 by our DFT code, on a shifted 2×2×2 mesh, with the ions' part from the harmonic modes at Γ. One soft mode can dominate that part in a cell.", "known_error": "These weren't themselves checked against measurements. In 356 oxide cells both constants were a median 2% above those of a method in VASP, whose static constant erred by about 25% against measured oxides. That one was 1.6 to 1.8 times too high for five of nine films with much La or Zr, and only 0.4 to 0.6 of the four highest measured constants, those of Nb₂O₅, SrTa₂O₆, LaLuO₃ and a bismuth borate.", "electronic_dielectric_constant": 3.44, "static_dielectric_constant": 11.0, "mean_born_charges_e": {"Ge": 3.74, "O": -2.09, "Ta": 5.67}}, "run_times": ["r²SCAN+rVV10 relaxation, perturbation theory with a field and Allen–Feldman sums in our DFT code (104 atoms): 713 s on 16 vCPUs (AMD EPYC)."]}